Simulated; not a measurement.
{"formula": "Sc3V2Si3", "space_group": "P6_3/mcm", "property": "magnetic moments under pressure", "method": {"name": "r²SCAN, from cells of slightly less and more volume with the shape and atoms relaxed, at 0 K", "program": "dft", "known_error": "In our tests of r²SCAN on three strongly magnetic metals, the net moment's fall with pressure was within 12% of the measured one in two of them, but three times too small in YFe₂, and in 29 crystals whose d ln m/d ln V was 1 or more, another meta-GGA found no magnetic order in half, and typically differed by a factor of two in the rest."}, "caution": "The crystal's structure or ground state is in some doubt; see the notes after the results.", "structure": {"cell": {"a": 7.668, "c": 5.23}, "sites": [["Sc", "6g", 0.2448, 0, 0.25], ["V", "4d", "1/3", "2/3", 0], ["Si", "6g", 0.5977, 0, 0.25]], "relaxed_in": "r²SCAN", "starting_structure": "a calculated one from the Materials Project"}, "values": {"log_moment_slope_with_log_volume": 3.54, "hydrostatic_bulk_modulus_GPa": 98.4}, "ground_state": {"method": "r²SCAN", "program": "dft", "energy_above_hull_meV_per_atom": 25, "magnetic_order": "antiferromagnetic"}, "notes_on_the_results": {"notes": ["With 2% less and more volume (steps of 0.02 in ln V), and the shape and atoms relaxed, in the same magnetic order, the pressure changes by +2.04 and −1.89 GPa, which is a bulk modulus of 98.4 GPa. Each 1% of volume changes a by 0.29% and c by 0.42%.", "The integral of the spin density's size, which is 0.51 μB per atom, changes by −7.58% when squeezed and by +6.59% when stretched, so d ln m/d ln V is 3.54.", "The remaining notes are on the crystal's structure and ground state.", "Only some starts reach its moments, and DFT often gives such a metal moments that the real one lacks, so this one's may not be real.", "In its magnetic order, a distortion shifts atoms by up to 0.01 Å, which is averaged out in the structure that is given."]}, "run_times": {"this_property": ["r²SCAN relaxation in a fixed cell, 6 runs (32 atoms, 180 k-points, spin-polarised): from 54 s (2 steps) to 4.8 min (4 steps) on 16 vCPUs, summing to 15 min."]}}